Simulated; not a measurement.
{"formula": "Ti3O5(SeO3)", "space_group": "P1", "property": "Seebeck coefficient against doping and temperature", "of": {"carriers": "electrons"}, "method": {"name": "Boltzmann equation at a constant relaxation time, on HSE06's bands with spin–orbit coupling, as our own script fitted them to its levels and r²SCAN's", "program": "The DFT code and BoltzTraP2 26.3.1", "known_error": "In our only tests with gaps over 1 eV in r²SCAN, on three oxides and TiCoSb, whose gaps reach 2.2 eV, it fell short of all 14 measured coefficients, typically by a third."}, "notes": ["BoltzTraP2 interpolated the bands from 321 k-points that symmetry leaves distinct, and misses further points near the edges by about 1 meV.", "Each mass is that of one parabolic band with as many electrons and the same conductivity or Seebeck coefficient.", "The values without an axis are for grains of all orientations side by side. In so low a symmetry the axes are the conductivity's principal ones, which are found anew at each doping and temperature.", "While one sign of carrier conducts, the coefficient depends on how the relaxation time changes with energy, and not on its length. The second set of values has scattering in proportion to the density of states, which in doped crystals missed measurements by more, nearly always falling short, and sometimes had the wrong sign.", "The highest power factor is sought among the dopings of 10¹⁷ to 10²¹ per cm³ that give the coefficient the carriers' own sign, and leave the Fermi level within 0.5 eV of the gap.", "Doping only moves the Fermi level in the static crystal's bands, which is crude at 10²¹ per cm³. Phonon drag and polarons are left out, and whether the crystal can be so doped or so heated isn't calculated.", "The remaining notes are on the crystal's structure and ground state.", "The gap in r²SCAN is typically 20 to 30% too narrow, by our tests."], "values": {"net_doping_per_cm3": [1e+18, 1e+19, 1e+20, 1e+21], "seebeck_coefficient_microvolt_per_K": {"300 K": [-589, -392, -204, -77], "600 K": [-693, -495, -301, -128], "900 K": [-750, -552, -355, -168]}, "seebeck_coefficient_with_scattering_by_density_of_states_microvolt_per_K": {"300 K": [-530, -333, -144, -13], "600 K": [-617, -419, -224, -52], "900 K": [-677, -479, -282, -95]}, "seebeck_coefficient_by_axis_microvolt_per_K": {"best conducting": {"300 K": [-589, -392, -204, -83], "600 K": [-696, -498, -304, -136], "900 K": [-756, -558, -361, -175]}, "second": {"300 K": [-600, -403, -216, -81], "600 K": [-703, -505, -309, -123], "900 K": [-747, -548, -350, -157]}, "third": {"300 K": [-570, -372, -180, -37], "600 K": [-661, -463, -268, -105], "900 K": [-736, -538, -343, -170]}}, "conductivity_over_relaxation_time_1e18_per_ohm_m_s": {"300 K": [0.014, 0.14, 1.4, 11], "600 K": [0.011, 0.11, 1.1, 8.6], "900 K": [0.0078, 0.077, 0.76, 6.3]}, "conductivity_over_relaxation_time_by_axis_1e18_per_ohm_m_s": {"best conducting": {"300 K": [0.022, 0.22, 2.2, 18], "600 K": [0.017, 0.17, 1.7, 14], "900 K": [0.012, 0.12, 1.2, 10]}, "second": {"300 K": [0.013, 0.13, 1.3, 12], "600 K": [0.011, 0.11, 1.1, 9.1], "900 K": [0.0081, 0.081, 0.79, 6.5]}, "third": {"300 K": [0.0079, 0.078, 0.74, 3.7], "600 K": [0.0049, 0.048, 0.46, 2.9], "900 K": [0.003, 0.03, 0.29, 2.2]}}, "fermi_level_above_the_conduction_band_bottom_eV": {"300 K": [-0.11, -0.05, 0.02, 0.14], "600 K": [-0.29, -0.17, -0.05, 0.1], "900 K": [-0.51, -0.33, -0.15, 0.05]}, "conductivity_mass_in_electron_masses": {"300 K": [2.0, 2.0, 2.0, 2.5], "600 K": [2.5, 2.5, 2.6, 3.3], "900 K": [3.6, 3.6, 3.7, 4.5]}, "seebeck_mass_in_electron_masses": {"300 K": [2.1, 2.1, 2.1, 2.7], "600 K": [2.4, 2.4, 2.4, 2.5], "900 K": [2.4, 2.4, 2.4, 2.4]}, "highest_power_factor_over_relaxation_time_1e10_W_per_m_K2_s": {"300 K": 7.2, "600 K": 15, "900 K": 18}, "doping_at_that_power_factor_per_cm3": {"300 K": 6e+20, "600 K": 6e+20, "900 K": 8e+20}, "seebeck_coefficient_at_that_power_factor_microvolt_per_K": {"300 K": -101, "600 K": -165, "900 K": -183}, "gap_of_these_bands_eV": 3.93}, "structure": {"cell": {"a": 5.055, "b": 5.346, "c": 6.257, "alpha": 87.01, "beta": 80.25, "gamma": 69.23}, "sites": [["Ti", "1a", 0, 0, 0], ["Ti", "1a", 0.2084, 0.9429, 0.5255], ["Ti", "1a", 0.452, 0.3411, 0.7239], ["Se", "1a", 0.8209, 0.532, 0.2254], ["O", "1a", 0.0969, 0.9115, 0.2733], ["O", "1a", 0.2359, 0.7142, 0.7924], ["O", "1a", 0.2536, 0.195, 0.9214], ["O", "1a", 0.3489, 0.2095, 0.4984], ["O", "1a", 0.5695, 0.6207, 0.4602], ["O", "1a", 0.687, 0.3396, 0.0953], ["O", "1a", 0.7236, 0.8082, 0.0728], ["O", "1a", 0.8413, 0.1276, 0.7046]], "relaxed_in": "r²SCAN", "starting_structure": "a calculated one from the Alexandria database"}, "ground_state": {"method": "r²SCAN", "program": "dft", "energy_above_hull_meV_per_atom": 102, "magnetic_order": "none"}, "notes_on_the_results": {"notes": ["The bands are r²SCAN's, corrected by a fit to HSE06's own levels at 52 k-points. Near the edges the fit misses a point that is left out of it by about 6 meV, on average.", "The bands have a gap of 3.93 eV, against a gap of 2.86 eV in r²SCAN with spin–orbit coupling.", "Within 0.3 eV of their bottom, the conduction bands have minima at the zone-boundary point k = (0.5, 0.5, 0) (one valley) and at Γ (one valley, in one spin–orbit branch, 0.12 eV higher). Here k is in the reciprocal axes of the conventional cell. Valleys with a barrier of under 15 meV between them count as one. Where the coupling parts the spins, a valley that is named for a point may lie beside it."]}, "run_times": {"this_property": ["r²SCAN+SOC single point with band energies, 5 runs (12 atoms, 60 k-points): from 24 s (bands at 14 k-points) to 53 s (bands at 94 k-points) on 16 vCPUs (Intel Xeon), summing to 3.3 min.", "Gaussian-process model of a hybrid's correction to the bands, 3 runs: 3 to 4 s each on 4 vCPUs (AMD EPYC), summing to 11 s.", "HSE06+SOC single point with band energies, 2 runs (12 atoms, 24 k-points, light settings): 1.8 min (bands at 21 k-points) and 2.3 min (bands at 17 k-points) on 16 vCPUs (Intel Xeon).", "BoltzTraP2, band interpolation and Boltzmann transport (12 atoms, 22 bands, 321 irreducible k-points): 7 s on 4 vCPUs (AMD EPYC).", "BoltzTraP2, band interpolation and search for valleys (12 atoms, 22 bands, 321 irreducible k-points): 2 s on 4 vCPUs (AMD EPYC).", "Together these used 2.0 vCPU-hours."]}}